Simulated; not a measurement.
{"material": "amorphous Si₇₉Al₂₁ oxide", "family": "silicate glasses and oxynitrides", "design": {"base": "Si", "second": "Al", "second_percent": 21, "third": null, "third_percent": 0, "fourth": null, "fourth_percent": 0, "nitrogen": 0}, "nominal_atomic_percent": {"Al": 7.25, "O": 65.46, "Si": 27.29}, "method": "One cell of this glass, which learned potentials quenched from the melt and DFT then relaxed. One cell's values scatter about the glass's. Springs kept the hot anions from pairing. So fast a quench leaves more disorder than a real glass has, and the composition may really crystallise or unmix. VASP then calculated the cells in r²SCAN+rVV10 at one k-point, without spin. A cell counts as relaxed if no force is over 0.15 eV/Å. A learned potential proposes how the ions follow a strain or a field, and directions in which it slides are pinned. That can leave one cell's modulus a fifth too high. The moduli are Voigt's averages, an upper bound. Neighbours are counted within 1.32 times the cation's usual distance to its three nearest anions, and their means are over the cations. The mean bond length averages each kind of bond's median. The formation energy is from the elements' crystals and molecules, whose runs had their own cutoff and k-meshes, with no correction. The electrons' responses are plain r²SCAN's. The spectrum is of independent electrons on a finer mesh, with the empty bands raised by HSE06's shift. Tauc's line is fitted where α is 30,000 to 200,000 per cm, and no gap is given where it ends well below the cells' lowest transitions. The index is at 633 nm, from ε∞ in a finite field, with that spectrum's dispersion.", "check_against_measurements": {"summary": "Against measurements on dense films and bulk glasses of oxides and oxynitrides, this method's mean error, and its root-mean-square error in a change, were: density 1% low and 5% (45 cases); Young's modulus 18% low and 21% (29 cases); index 1% high and 3% (34 cases); dielectric constant κ 3% low and 37% (76 cases); Tauc gap 13% low and 23% (31 cases, and 1 with no value). Over amorphous materials of all sorts, they were 1% high and 2% for 50 bond lengths, and 1% high and 13% for 53 coordination numbers. No formation energy or thermal conductivity was compared.", "properties": {"density": {"bar": "met", "least_change_taken_as_resolved": "12%"}, "Young's modulus": {"bar": "missed, with an error in a change of 21% (23% among films), against a bar of 11% and 64% for predicting no change", "least_change_taken_as_resolved": "26%"}, "refractive index": {"bar": "missed, with an error in a change of 4.1% among films, against a bar of 3.5% and 19% for predicting no change", "least_change_taken_as_resolved": "7%"}, "dielectric constant κ": {"bar": "missed, with an error in a change of 37% (45% among films), against a bar of 15% and 90% for predicting no change", "least_change_taken_as_resolved": "45%"}, "Tauc gap": {"bar": "missed, with an error in a change of 23%, against a bar of 9% and 39% for predicting no change", "least_change_taken_as_resolved": "26%"}, "mean bond length": {"bar": "missed, with an error in a change of 2.7% among films, against a bar of 2% and 22% for predicting no change", "least_change_taken_as_resolved": "4%"}, "mean coordination number": {"bar": "missed, with an error in a change of 13% (15% among films), against a bar of 10% and 69% for predicting no change", "least_change_taken_as_resolved": "17%"}}}, "atoms_in_the_cell": {"Al": 6, "O": 63, "Si": 27}, "density_g_per_cm3": 2.249, "youngs_modulus_gpa": 61.851, "mean_coordination": 3.939, "mean_bond_length_angstrom": 1.634, "formation_energy_ev_per_atom": -2.974, "static_dielectric_constant": 3.952, "refractive_index": 1.477, "tauc_gap_ev": 6.799, "bulk_modulus_gpa": 38.227, "shear_modulus_gpa": 25.136, "electronic_dielectric_constant": 2.159, "hse06_gap_between_levels_at_gamma_ev": 5.846, "failures": [], "structure_from_the_learned_potential": {"cubic_cell_side_angstrom": 11.307, "positions_angstrom": {"Al": [[4.159, 8.122, 6.44], [9.293, 7.319, 5.279], [7.865, 7.981, 10.997], [8.332, 9.311, 1.764], [9.132, 6.147, 2.208], [1.537, 1.097, 3.917]], "O": [[10.854, 6.27, 2.391], [4.488, 9.617, 7.149], [7.24, 9.448, 0.484], [8.197, 10.948, 7.21], [11.103, 0.884, 3.22], [1.155, 0.824, 5.533], [4.578, 7.432, 4.948], [3.562, 9.364, 2.202], [5.808, 0.568, 7.277], [10.072, 10.734, 5.311], [0.95, 3.953, 10.792], [7.764, 2.96, 11.107], [2.639, 0.343, 2.913], [1.659, 2.62, 7.439], [1.921, 3.001, 4.056], [5.352, 1.894, 10.632], [7.878, 2.123, 6.537], [3.838, 0.002, 0.515], [0.27, 9.027, 9.694], [2.748, 2.002, 10.678], [9.959, 11.025, 9.326], [9.186, 10.343, 2.807], [0.494, 6.495, 10.332], [2.659, 7.861, 9.747], [8.758, 1.32, 4.122], [11.185, 3.643, 5.894], [1.084, 5.452, 4.335], [8.431, 4.642, 1.711], [7.386, 1.667, 8.979], [8.149, 3.789, 4.561], [2.526, 5.289, 9.185], [5.239, 5.985, 2.814], [8.423, 6.396, 3.853], [0.962, 0.216, 8.121], [6.275, 1.811, 4.559], [0.206, 1.452, 10.376], [10.487, 2.127, 8.048], [6.29, 5.479, 5.216], [6.813, 2.447, 2.13], [7.086, 6.497, 10.613], [4.881, 6.43, 9.295], [6.197, 4.142, 9.479], [5.264, 0.215, 2.664], [9.418, 2.179, 1.543], [4.082, 0.045, 9.242], [10.84, 3.491, 3.319], [3.437, 6.997, 1.157], [8.733, 7.644, 1.347], [10.894, 7.582, 4.707], [3.311, 0.626, 6.846], [8.977, 8.536, 9.798], [5.05, 5.106, 0.305], [8.399, 8.766, 5.606], [1.737, 7.685, 3.127], [4.316, 2.577, 3.104], [0.116, 4.615, 8.386], [3.114, 4.598, 2.11], [0.875, 2.259, 1.394], [1.432, 8.524, 0.658], [3.86, 4.77, 4.637], [8.779, 5.901, 6.201], [3.259, 7.025, 7.339], [10.134, 9.201, 7.494]], "Si": [[7.879, 5.312, 5.013], [4.022, 0.981, 10.565], [11.024, 0.861, 8.963], [1.0, 5.106, 9.67], [3.826, 10.957, 2.085], [4.239, 5.674, 1.561], [2.533, 8.175, 1.802], [5.859, 5.553, 10.247], [8.078, 3.137, 1.349], [0.546, 3.971, 4.477], [7.767, 2.279, 4.956], [1.256, 2.412, 11.108], [10.112, 9.397, 9.115], [9.164, 9.918, 6.413], [4.975, 5.969, 4.426], [3.337, 3.774, 3.482], [7.337, 0.969, 7.534], [1.204, 7.975, 10.447], [0.17, 3.294, 7.461], [0.447, 6.804, 3.6], [3.342, 6.659, 8.89], [4.442, 11.138, 7.667], [5.695, 1.734, 3.057], [10.82, 2.278, 2.259], [9.731, 0.072, 3.894], [1.78, 1.044, 6.985], [6.64, 2.667, 10.012]]}}, "structure_relaxed_by_dft": {"cubic_cell_side_angstrom": 11.25, "positions_angstrom": {"Al": [[4.042, 8.073, 6.355], [9.294, 7.276, 5.243], [7.794, 7.928, 10.939], [8.231, 9.273, 1.748], [9.114, 6.127, 2.179], [1.543, 1.07, 3.926]], "O": [[10.835, 6.255, 2.358], [4.318, 9.557, 7.098], [7.123, 9.375, 0.48], [8.199, 10.9, 7.132], [11.068, 0.854, 3.2], [1.116, 0.874, 5.54], [4.501, 7.411, 4.862], [3.643, 9.276, 2.176], [5.787, 0.47, 7.222], [10.084, 10.633, 5.257], [0.896, 3.96, 10.789], [7.74, 2.963, 11.031], [2.665, 0.258, 2.997], [1.616, 2.666, 7.455], [1.922, 2.967, 4.044], [5.32, 1.89, 10.622], [7.799, 2.137, 6.541], [3.755, 0.044, 0.547], [0.257, 9.046, 9.683], [2.718, 2.025, 10.57], [9.852, 10.988, 9.279], [9.091, 10.313, 2.774], [0.477, 6.514, 10.321], [2.631, 7.844, 9.63], [8.751, 1.322, 4.152], [11.105, 3.667, 5.881], [1.115, 5.418, 4.303], [8.432, 4.619, 1.692], [7.326, 1.584, 8.962], [8.096, 3.778, 4.54], [2.48, 5.257, 9.174], [5.225, 5.929, 2.767], [8.428, 6.362, 3.829], [0.937, 0.248, 8.116], [6.245, 1.786, 4.541], [0.162, 1.467, 10.355], [10.383, 2.145, 8.021], [6.272, 5.517, 5.194], [6.817, 2.428, 2.12], [7.056, 6.43, 10.536], [4.842, 6.381, 9.231], [6.165, 4.087, 9.368], [5.29, 0.188, 2.634], [9.401, 2.15, 1.516], [4.066, 0.033, 9.218], [10.787, 3.46, 3.314], [3.438, 6.932, 1.082], [8.679, 7.618, 1.333], [10.896, 7.557, 4.686], [3.289, 0.705, 6.85], [8.908, 8.496, 9.752], [5.036, 5.012, 0.27], [8.373, 8.705, 5.557], [1.794, 7.633, 3.096], [4.303, 2.542, 3.046], [0.051, 4.641, 8.385], [3.084, 4.559, 2.082], [0.925, 2.226, 1.413], [1.486, 8.54, 0.649], [3.867, 4.72, 4.609], [8.77, 5.876, 6.184], [3.222, 6.913, 7.251], [10.107, 9.144, 7.461]], "Si": [[7.855, 5.301, 4.998], [3.984, 0.991, 10.524], [10.923, 0.883, 8.939], [0.949, 5.11, 9.665], [3.838, 10.879, 2.097], [4.225, 5.606, 1.514], [2.584, 8.123, 1.77], [5.83, 5.489, 10.155], [8.07, 3.118, 1.328], [0.552, 3.947, 4.468], [7.728, 2.273, 4.956], [1.242, 2.416, 11.061], [10.042, 9.366, 9.08], [9.151, 9.85, 6.361], [4.95, 5.945, 4.381], [3.326, 3.734, 3.453], [7.294, 0.934, 7.497], [1.209, 7.984, 10.394], [0.119, 3.326, 7.453], [0.495, 6.772, 3.569], [3.306, 6.604, 8.818], [4.384, 11.074, 7.635], [5.69, 1.712, 3.03], [10.794, 2.251, 2.25], [9.693, 0.063, 3.87], [1.75, 1.094, 6.989], [6.605, 2.631, 9.959]]}}, "run_times": ["melt and quench on the learned potential PET-MAD-S 1.6, 6 runs (96 to 104 atoms): 3,146 to 3,720 s each on 4 vCPUs (Intel Xeon).", "r²SCAN+rVV10 relaxation in VASP, 6 runs (96 to 104 atoms): 225 to 421 s each on 16 vCPUs (AMD EPYC, Intel Xeon).", "r²SCAN response to a field in VASP, 4 runs (96 to 101 atoms): 660 to 1,147 s each on 16 vCPUs (AMD EPYC, Intel Xeon).", "r²SCAN response to a field in VASP (again, by damped steps, as the Born charges had missed their sum rule), 2 runs (96 to 101 atoms): 1,655 to 1,888 s each on 16 vCPUs (AMD EPYC, Intel Xeon).", "r²SCAN+rVV10 force constants in VASP, 4 runs (96 to 101 atoms): 421 to 666 s each on 16 vCPUs (AMD EPYC, Intel Xeon).", "r²SCAN+rVV10 elastic constants in VASP, 6 runs (96 to 104 atoms): 516 to 1,031 s each on 16 vCPUs (AMD EPYC, Intel Xeon).", "HSE06 levels in VASP, 4 runs (96 to 101 atoms): 112 to 126 s each on 16 vCPUs (AMD EPYC, Intel Xeon).", "r²SCAN optical spectrum in VASP, 4 runs (96 to 101 atoms): 396 to 727 s each on 16 vCPUs (AMD EPYC)."]}